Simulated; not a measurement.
{"material": "amorphous SiO₂/largely crystalline HfO₂ with an oxide layer of Sm, at 3.6×10¹⁴ cations/cm²", "family": "thinner and thicker dipole layers between amorphous silica and largely crystalline hafnia", "design": {"dopant": "Sm", "codopant": null, "share": 50, "cations": 4}, "added_cations_1e14_per_cm2": {"Sm": 3.63}, "method": "Learned potentials made this structure. NEP89 quenched the two films, and PET-MAD relaxed them, and then, with every mass set to 25 u, melted the middle of the stack at 5000 K, held it at 3200 K for 4.5 ps, cooled it to 1400 K in 9 ps and then to 100 K, and relaxed it. r²SCAN in our DFT code at 500 eV (PAW, Γ point, dipole correction) then relaxed it for up to 12 steps, towards 0.12 eV/Å. Atoms tagged 0 stayed where the potentials put them, and those tagged 2 moved as one body. The undoped stacks' and crystalline oxides' values were calculated beforehand in our DFT code, with the same PAW files. A threshold shift is the vacuum step of a blank, which is the same stack with a layer of HfO₂, less this stack's. The learned potential is poor for open 4f shells, so it melted Y in place of Sm, and only the DFT relaxation tells the two apart. There Sm is trivalent, with its 4f electrons held in the core, so their levels are left out of the gap. The blank's layer has as many cations as this one. What HSE06 adds to the blank is taken from a blank with eight. No cell was tested for whether bonds still join the silica to the hafnia.", "check_against_measurements": "At this dose the method failed its check. With La, Al and Y, mean shifts from the blank were 0.165 V off, where predicting no shift gives 0.166, though the three came out in the measured order. From the stack with no layer, which wasn't the check's zero, they were 0.05 V off. The measured values were interpolated or scaled from other doses, and the other elements and quantities are unchecked at this one. No measured shift was compared for Sm.", "limits": "There is no silicon channel, gate metal or fixed charge, and the layer was put at the interface by hand. The potentials have no explicit long-range electrostatics. PET-MAD's energies favour large dipoles more than r²SCAN's do, so it probably exaggerates differences between layers. The slab's free faces can set its gap. The melt's height is fixed by an assumed volume for each oxide, which the added thickness mostly repeats.", "note": "This is one small glass. Its step scatters from glass to glass by 0.6 to 1.2 V, depending on the layer, so only the mean of many is a prediction. A state's shares are as our DFT code divides it among the atoms, and another division would give other shares.", "caution": "Some of these results are doubtful; see the notes after them.", "zero_of_the_shifts": "The blank only adds HfO₂ to HfO₂, which should shift nothing, yet its vacuum step lies 0.21 ± 0.05 V from that of the stack with no layer, for an unknown cause. So the zero of these shifts is unsure by about that much, and those from the blank were mostly more negative than the measured ones.", "threshold_shift_of_all_cells_V": {"mean": -0.344, "standard_error": 0.074, "cells": 128, "mean_from_the_stack_with_no_layer": -0.13}, "r2SCAN": {"vacuum_step_hafnia_less_silica_eV": -1.216, "slab_gap_eV": 4.122, "highest_filled_state_shares": {"O": 0.94, "Si": 0.01, "Hf": 0.04, "Sm": 0.01}, "lowest_empty_state_shares": {"O": 0.5, "Si": 0.01, "Hf": 0.31, "Sm": 0.18}, "threshold_shift_V": -0.316, "largest_force_left_eV_per_angstrom": 0.075, "dopants": {"Sm": {"effective_coordination_number": 4.79, "oxygen_bond_angstrom": 2.314, "share_of_its_oxygens_on_Si": 0.27, "share_of_its_oxygens_on_Hf": 0.67}}, "Si_O_Si_bridges": 45, "oxygens_on_one_Si": 6, "O_O_bonds": 0}, "structure_from_the_learned_potentials": {"cell_angstrom": [10.5, 10.5, 28.0], "elements": "O O O O O O Si O Si Si Si O O O O O Si Si Si O O O O O O Si Si Si O O O Si O O O O Si O O O O Si O O O O Si Si O O Si Si O O Si O O O O O Si Si Si Si O O O Si O O O Si O O Hf O O Hf Hf Hf O O O Hf O O O O Hf O O O Hf O O Hf O O O O Hf O Hf O O Hf O O O O O O Hf Hf Hf O Hf Hf O O O Hf Hf O Hf O O O Hf O Hf O O O O O O O O Hf Hf O O Hf O Sm Sm O O O Sm O O Sm", "tags": "0100011001001011101011011001110111101000011011110111000011000001101010102222111211211221221221212221112212222111221111111222111212112121212222111111111111", "positions_angstrom": [[2.609, 7.785, 8.281], [2.087, 8.499, 14.716], [5.663, 5.964, 8.498], [4.306, 8.141, 6.332], [8.296, 1.01, 6.169], [7.857, 7.88, 12.09], [0.441, 5.679, 13.44], [8.242, 5.737, 7.492], [5.286, 4.387, 8.431], [9.305, 3.906, 11.744], [10.488, 8.053, 6.446], [6.395, 3.799, 7.422], [5.953, 2.54, 12.244], [2.153, 3.563, 5.712], [9.911, 0.417, 10.863], [1.275, 9.801, 9.438], [4.966, 3.662, 11.528], [8.825, 5.439, 6.006], [1.273, 8.219, 9.077], [3.838, 4.085, 7.769], [5.345, 0.624, 10.648], [0.005, 4.294, 12.787], [0.274, 1.742, 6.002], [9.663, 0.09, 13.509], [4.148, 7.327, 13.135], [6.728, 1.001, 6.499], [0.624, 3.317, 6.246], [4.684, 6.636, 11.796], [7.804, 7.0, 9.716], [9.828, 6.84, 13.121], [6.477, 1.127, 8.127], [5.968, 0.028, 9.27], [1.588, 4.68, 10.122], [7.138, 9.515, 9.856], [7.569, 0.39, 12.104], [6.797, 8.0, 7.516], [0.664, 3.547, 9.41], [1.538, 8.068, 5.928], [9.853, 0.628, 8.197], [2.889, 5.972, 6.257], [6.051, 10.086, 6.075], [1.977, 6.034, 10.914], [1.118, 1.997, 9.663], [4.785, 4.361, 5.352], [3.486, 3.205, 12.011], [5.253, 3.698, 9.906], [6.028, 0.914, 12.121], [0.295, 0.593, 9.521], [9.567, 6.902, 5.708], [9.736, 3.758, 10.186], [7.101, 8.106, 10.671], [8.195, 6.464, 12.845], [9.976, 4.324, 5.677], [4.895, 9.647, 8.397], [7.15, 6.618, 8.31], [6.222, 2.207, 5.515], [3.525, 6.294, 10.7], [1.116, 7.315, 10.413], [7.487, 4.775, 5.243], [0.604, 3.731, 7.801], [3.409, 4.463, 6.235], [5.507, 8.925, 7.078], [6.265, 3.812, 5.801], [9.108, 0.847, 12.189], [8.554, 9.342, 17.562], [0.049, 7.833, 8.098], [8.939, 2.452, 12.308], [2.859, 7.511, 6.697], [8.263, 5.133, 11.877], [9.984, 9.557, 6.097], [9.051, 1.14, 16.329], [9.77, 0.587, 6.59], [8.886, 3.75, 20.743], [1.893, 9.001, 20.75], [7.136, 10.415, 21.228], [3.636, 1.355, 22.757], [10.07, 2.28, 18.624], [1.906, 9.53, 18.521], [2.257, 2.44, 18.787], [5.388, 2.502, 22.331], [5.597, 0.06, 13.438], [9.719, 4.106, 16.678], [3.641, 9.046, 22.708], [8.673, 0.796, 18.324], [8.39, 8.56, 15.071], [1.889, 6.279, 20.94], [7.139, 6.606, 22.752], [0.967, 2.55, 14.644], [7.137, 5.165, 21.227], [1.888, 3.751, 20.746], [5.67, 5.095, 17.052], [5.391, 3.748, 20.744], [3.637, 10.414, 21.231], [1.632, 0.892, 17.552], [8.887, 8.999, 20.746], [0.627, 5.657, 17.214], [0.139, 6.606, 22.754], [5.386, 1.028, 20.942], [7.138, 1.356, 22.753], [5.577, 7.718, 10.986], [2.796, 2.844, 13.903], [0.777, 5.94, 14.983], [8.887, 2.503, 22.328], [3.639, 3.797, 22.702], [2.528, 6.176, 16.78], [1.89, 7.75, 22.332], [1.888, 1.029, 20.942], [0.137, 1.357, 22.755], [3.64, 6.604, 22.753], [7.4, 2.56, 18.256], [9.012, 6.515, 17.456], [0.078, 5.145, 19.11], [0.138, 10.416, 21.231], [3.638, 5.165, 21.226], [3.081, 6.549, 14.744], [1.625, 3.658, 17.4], [5.354, 9.538, 18.315], [5.608, 3.788, 18.559], [6.967, 0.006, 19.154], [3.328, 4.579, 14.581], [3.503, 8.478, 17.845], [5.389, 7.751, 22.328], [1.888, 2.502, 22.33], [0.137, 9.047, 22.706], [4.305, 6.535, 17.673], [3.589, 10.498, 19.188], [3.952, 5.138, 19.104], [8.888, 1.026, 20.94], [8.87, 4.013, 18.58], [5.386, 9.0, 20.743], [9.368, 8.093, 18.711], [7.212, 4.999, 19.193], [5.389, 6.277, 20.938], [6.027, 7.7, 18.093], [7.135, 9.048, 22.703], [10.444, 10.085, 19.155], [7.138, 3.799, 22.704], [5.719, 10.046, 16.382], [0.135, 3.798, 22.701], [0.138, 5.166, 21.228], [8.888, 7.751, 22.331], [8.889, 6.278, 20.94], [4.707, 7.245, 15.691], [0.249, 2.352, 16.422], [7.448, 6.118, 14.181], [10.42, 8.722, 14.334], [4.072, 9.714, 14.802], [5.363, 5.169, 12.058], [3.467, 1.225, 14.675], [1.772, 6.046, 12.568], [7.134, 6.869, 16.158], [4.112, 2.478, 18.411], [0.734, 7.812, 18.025], [7.547, 10.439, 15.045]]}, "structure_after_r2SCAN": {"cell_angstrom": [10.5, 10.5, 28.0], "elements": "O O O O O O Si O Si Si Si O O O O O Si Si Si O O O O O O Si Si Si O O O Si O O O O Si O O O O Si O O O O Si Si O O Si Si O O Si O O O O O Si Si Si Si O O O Si O O O Si O O Hf O O Hf Hf Hf O O O Hf O O O O Hf O O O Hf O O Hf O O O O Hf O Hf O O Hf O O O O O O Hf Hf Hf O Hf Hf O O O Hf Hf O Hf O O O Hf O Hf O O O O O O O O Hf Hf O O Hf O Sm Sm O O O Sm O O Sm", "tags": "0100011001001011101011011001110111101000011011110111000011000001101010102222111211211221221221212221112212222111221111111222111212112121212222111111111111", "positions_angstrom": [[2.609, 7.785, 8.281], [2.201, 8.887, 14.489], [5.663, 5.964, 8.498], [4.306, 8.141, 6.332], [8.296, 1.01, 6.169], [7.824, 8.006, 12.031], [0.494, 5.842, 13.347], [8.242, 5.737, 7.492], [5.286, 4.387, 8.431], [9.29, 4.078, 11.655], [10.488, 8.053, 6.446], [6.395, 3.799, 7.422], [6.056, 2.667, 12.177], [2.153, 3.563, 5.712], [9.889, 0.451, 10.847], [1.262, 9.8, 9.455], [5.076, 3.792, 11.499], [8.825, 5.439, 6.006], [1.274, 8.221, 9.073], [3.838, 4.085, 7.769], [5.376, 0.684, 10.634], [-0.073, 4.472, 12.751], [0.274, 1.742, 6.002], [9.785, 0.499, 13.482], [4.198, 7.447, 12.898], [6.728, 1.001, 6.499], [0.624, 3.317, 6.246], [4.748, 6.722, 11.603], [7.861, 7.061, 9.671], [9.905, 6.98, 12.86], [6.477, 1.127, 8.127], [5.966, 0.052, 9.263], [1.667, 4.655, 10.072], [7.205, 9.611, 9.803], [7.594, 0.491, 12.14], [6.797, 8.0, 7.516], [0.687, 3.562, 9.398], [1.538, 8.068, 5.928], [9.853, 0.628, 8.197], [2.889, 5.972, 6.257], [6.051, 10.086, 6.075], [2.051, 6.014, 10.843], [1.108, 2.005, 9.667], [4.785, 4.361, 5.352], [3.602, 3.45, 12.06], [5.286, 3.696, 9.882], [6.051, 1.035, 12.1], [0.291, 0.603, 9.517], [9.567, 6.902, 5.708], [9.765, 3.885, 10.116], [7.137, 8.192, 10.579], [8.261, 6.592, 12.728], [9.976, 4.324, 5.677], [4.895, 9.647, 8.397], [7.15, 6.618, 8.31], [6.222, 2.207, 5.515], [3.585, 6.277, 10.555], [1.154, 7.297, 10.394], [7.487, 4.775, 5.243], [0.604, 3.731, 7.801], [3.409, 4.463, 6.235], [5.507, 8.925, 7.078], [6.265, 3.812, 5.801], [9.105, 1.038, 12.128], [8.715, 10.15, 17.356], [0.049, 7.833, 8.098], [8.876, 2.624, 12.155], [2.859, 7.511, 6.697], [8.232, 5.284, 11.742], [9.984, 9.557, 6.097], [9.209, 1.937, 16.289], [9.77, 0.587, 6.59], [9.042, 4.555, 20.639], [2.049, 9.806, 20.646], [7.292, 11.22, 21.124], [3.792, 2.16, 22.653], [10.236, 3.084, 18.568], [2.065, 10.333, 18.39], [2.303, 3.326, 18.739], [5.544, 3.307, 22.227], [5.528, 0.302, 13.416], [9.801, 4.859, 16.602], [3.798, 9.851, 22.604], [8.832, 1.6, 18.259], [8.568, 8.91, 14.959], [2.045, 7.084, 20.836], [7.295, 7.41, 22.649], [1.153, 3.196, 14.608], [7.294, 5.97, 21.123], [2.045, 4.556, 20.642], [5.686, 5.743, 16.963], [5.547, 4.553, 20.64], [3.793, 11.219, 21.128], [1.764, 1.714, 17.513], [9.044, 9.804, 20.643], [0.734, 6.408, 17.111], [0.296, 7.41, 22.651], [5.543, 1.832, 20.839], [7.294, 2.161, 22.649], [5.595, 7.806, 10.755], [3.028, 3.344, 14.007], [0.863, 6.361, 14.827], [9.043, 3.307, 22.224], [3.795, 4.602, 22.598], [2.606, 6.921, 16.654], [2.046, 8.555, 22.229], [2.045, 1.834, 20.838], [0.294, 2.162, 22.651], [3.796, 7.408, 22.649], [7.538, 3.332, 18.227], [9.182, 7.277, 17.433], [0.246, 5.894, 19.023], [0.294, 11.221, 21.127], [3.794, 5.97, 21.123], [3.219, 7.001, 14.588], [1.736, 4.467, 17.282], [5.515, 10.237, 18.294], [5.717, 4.507, 18.501], [7.163, 0.723, 19.063], [3.586, 5.061, 14.661], [3.616, 9.352, 17.459], [5.545, 8.556, 22.225], [2.044, 3.307, 22.227], [0.293, 9.852, 22.602], [4.388, 7.269, 17.521], [3.774, 11.16, 19.098], [4.057, 5.943, 19.018], [9.044, 1.831, 20.836], [9.0, 4.811, 18.512], [5.542, 9.804, 20.64], [9.519, 8.928, 18.573], [7.324, 5.793, 19.07], [5.545, 7.082, 20.834], [6.063, 8.371, 18.042], [7.292, 9.853, 22.599], [10.578, 10.88, 19.04], [7.294, 4.604, 22.601], [5.948, 10.725, 16.422], [0.291, 4.603, 22.598], [0.294, 5.971, 21.124], [9.045, 8.556, 22.228], [9.045, 7.083, 20.837], [4.844, 7.813, 15.513], [0.376, 3.109, 16.363], [7.653, 6.274, 14.137], [10.545, 8.954, 13.956], [4.106, 10.218, 15.036], [5.515, 5.316, 11.923], [3.673, 1.847, 14.956], [1.865, 6.028, 12.487], [7.264, 7.299, 16.032], [4.175, 3.246, 18.459], [0.887, 8.61, 17.946], [7.812, 10.914, 15.126]]}, "notes_on_the_results": {"known_limit": "Where our DFT code holds a lanthanide's 4f shell in the core, it uses pslibrary's PAW files with an added f projector. That projector was set by agreement with VASP, so a repeat in VASP isn't wholly independent. "}, "run_times": ["melt and quench of 2 cells with the learned potential PET-MAD, 64 runs (154 atoms): 2,962 to 6,970 s each on 4 vCPUs (AMD EPYC).", "r²SCAN relaxation in our DFT code, 128 runs (154 atoms): 125 to 928 s each on 16 vCPUs (AMD EPYC, Intel Xeon).", "HSE06 single point in our DFT code, 4 runs (154 atoms): 391 to 704 s each on 16 vCPUs (AMD EPYC, Intel Xeon)."]}